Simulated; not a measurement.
{"formula": "YS", "space_group": "Fm-3m", "property": "sound speeds, the Debye temperature, and rough estimates of the thermal conductivity", "method": {"name": "Christoffel's equation for sound, starting from the crystal as relaxed in SCAN", "program": "VASP 6.6.1", "run_in": "SCAN", "by_quantity": ["Debye temperature, longitudinal speed of sound, transverse speed of sound: SCAN, from the elastic constants"], "in_general": "The elastic constants, from strained cells in the ground state's own method, give the speeds and the Debye temperature. Cahill's model gives the conductivity of a glass, and Slack's formula a rough one for the crystal, with no scattering calculated and the anharmonicity guessed from Poisson's ratio. In our test on 51 measured crystals, with r²SCAN's elastic constants, Slack's was typically off by a factor of 2.6, either way. The ground state's own program gives the stresses. Our own scripts fit the elastic constants to them, and apply the published formulas."}, "values": {"longitudinal_sound_speed_of_a_polycrystal_in_km/s": 5.87, "shear_sound_speed_of_a_polycrystal_in_km/s": 3.15, "Debye_mean_of_the_sound_speeds_in_km/s": 3.32, "highest_sound_speed_in_any_direction_in_km/s": 7.16, "lowest_sound_speed_in_any_direction_in_km/s": 2.31, "acoustic_impedance_of_a_polycrystal_in_MRayl": 28.0, "Debye_temperature_from_the_elastic_constants_in_K": 358, "least_lattice_thermal_conductivity_at_300_K_by_Cahill's_model_in_W/(m_K)": 0.8, "lattice_thermal_conductivity_at_300_K_by_Slack's_formula_in_W/(m_K)": null}, "structure": {"cell": {"a": 5.524}, "sites": [["Y", "4a", 0, 0, 0], ["S", "4b", 0.5, 0.5, 0.5]], "relaxed_in": "SCAN", "starting_structure": "a measured one from the Crystallography Open Database"}, "notes_on_the_results": {"notes": ["Sound, from the elastic constants by VASP's SCAN: in a polycrystal 5.87 km/s lengthwise and 3.15 in shear, from a bulk modulus of 101 GPa, a shear modulus of 47.3 GPa and a density of 4.77 g/cm³. Its acoustic impedance is 28.0 MRayl.", "The three waves' speeds in km/s are 7.16, 2.31 and 2.31 along a. Over all directions they range from 2.31 to 7.16.", "Debye temperature: 358 K, from a mean speed of 3.32 km/s, which is over the single crystal's directions and weights the slowest waves most.", "Cahill's model gives 0.80 W/(m K) at 300 K for the conductivity that its lattice would have as a glass, which is roughly the least that it could have.", "In SCAN it is a metal, whose electrons carry and scatter heat, so Slack's estimate is left out."]}, "run_times": {"this_calculation": ["The learned potential PET-OMat, finite-difference Hessian to precondition DFT's relaxation, 2 runs (2 atoms): 1 s each on 4 vCPUs (Intel Xeon).", "VASP, SCAN relaxation in a fixed cell for the elastic constants, 2 runs (2 atoms, 21×21×21 k-mesh, 1 step): 2.9 to 4.2 min each on 16 vCPUs.", "Together these used 1.9 vCPU-hours."]}}